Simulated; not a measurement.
{"formula": "CaZr(SO4)3", "space_group": "R3c", "property": "point defect", "of": {"defect": "O vacancy", "site": ["O", "18b", 0.0958, 0.4373, 0.6237]}, "method": {"name": "HSE06 supercell at one k-point, with the atoms held where r²SCAN left them after a search in PBEsol, and corrected for its size", "program": "VASP 6.6.1, with our DFT code for the band gap and the permittivities, and pydefect 0.10.1 for the correction", "known_error": "Seven anion vacancies' levels were 0.5 eV from measured ones on average."}, "notes": ["Only the nearest neighbours are listed, so longer bonds may be left out.", "The remaining notes are on the crystal's structure and ground state.", "The gap in r²SCAN is typically 20 to 30% too narrow, by our tests."], "caution": "Some of these results are doubtful; see the notes after them.", "values": {"stable_charges": null, "transition_levels": null}, "structure": {"cell": {"a": 8.993, "c": 23.618}, "sites": [["Ca", "6a", 0, 0, -0.0044], ["Zr", "6a", 0, 0, 0.2075], ["S", "18b", 0.0682, 0.3731, 0.2728], ["O", "18b", 0.0283, 0.2073, 0.5582], ["O", "18b", 0.0747, 0.2132, 0.2585], ["O", "18b", 0.0958, 0.4373, 0.6237], ["O", "18b", 0.1906, 0.4527, 0.3218]], "relaxed_in": "r²SCAN", "starting_structure": "a calculated one from the Materials Project"}, "ground_state": {"method": "r²SCAN", "program": "our DFT code", "energy_above_hull_meV_per_atom": 2, "magnetic_order": "none"}, "notes_on_the_results": {"notes": ["Charges from +2 to 0 were calculated, in a supercell of 102 atoms whose images lie 9.4 Å apart. There, at one mean-value k-point, away from Γ, VASP relaxed eight defect structures with PBEsol, and then, with r²SCAN, the best at each charge that the defect held. A relaxation stops, often at its first step in the second functional, once it is predicted to gain under 4 meV more in the first or 8 meV in the second, and that gain is counted. One that runs out of steps may have up to 50 meV left. The size correction (after Kumagai and Oba) uses a static permittivity of 7.2 to 7.4 by axis. Of two sites it is on the one that is lowest at a charge of +2, by 1.21 eV in PBEsol. Its other charges were started only there, and on another site its levels may differ. Of the four sites that O has, only three were calculated.", "The defect's levels aren't settled, since at a charge of +1 a run didn't finish or didn't settle. The study goes on without counting those runs of the defect, so none of the numbers below is settled.", "VASP then ran HSE06 on three of the defect's structures and on the perfect cell, with the atoms held. Those are the states that were stable in r²SCAN or might become so, and the hybrid hasn't tested any other charge. The valence-band top is the perfect cell's highest level, moved by r²SCAN's step from its k-point to the true top, and the gap of 5.9 eV is HSE06's by our DFT code.", "As the Fermi level rises through the gap, the defect's charge goes from +2 to 0. (+2/0) lies 1.84 eV above the valence-band top and 4.06 eV below the conduction-band bottom. It takes more than one electron at once (negative U), and there the charge +1 lies 0.25 eV higher.", "Counting from the valence-band top, the study from r²SCAN's energies, in the same gap, has (+2/0) at 1.85 eV.", "At a charge of +2, one S atom nearby moves 1.2 Å away from the site, and then has 4 O at 1.42 to 1.68 Å. At a charge of 0, its nearest S (at first 1.45 Å away) moves about 0.2 Å inwards.", "At a charge of +1 at least one starting structure didn't settle, or rearranged the whole cell, and is left out. It didn't settle on every site, so a lower one may have been missed. No run was made at a negative charge, since the search stops where PBEsol shows no level of the defect's own for more electrons, so such a state isn't ruled out."]}, "run_times": {"this_property": ["Our DFT code, r²SCAN single point (34 atoms, 16 k-points): 9 s on 4 vCPUs (AMD EPYC).", "Our DFT code, HSE06 single point (34 atoms, 16 k-points): 2.1 min on 16 vCPUs (Intel Xeon).", "Our DFT code, r²SCAN single point with band energies (34 atoms, 50 k-points, bands at 4 k-points): 22 s on 16 vCPUs (Intel Xeon).", "Our DFT code, r²SCAN DFPT Γ-point phonons, permittivity and Born charges with their ground state (34 atoms, 16 k-points, further k-points of its own for the field's response): 83 s on 16 vCPUs (AMD EPYC).", "pydefect, finite-size charge corrections, 8 runs: 2 to 3 s each on 4 vCPUs (AMD EPYC), summing to 17 s.", "Its runs, timed or not, include those on the perfect crystal, and the semilocal search for the defect's structures."]}}